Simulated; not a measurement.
{"formula": "FrLiCdTe2", "space_group": "I-4m2", "property": "electric field gradients and quadrupole couplings", "method": {"name": "r²SCAN+rVV10", "program": "dft", "known_error": "In our tests on 74 crystals, 83 quadrupole couplings of various elements lay typically 10% from the measured ones, and within 25% four times in five, though small ones can be far off."}, "notes": ["The gradients are for atoms at rest. Vzz is the tensor's principal value of largest size. A coupling is the size of eQVzz/h, for the isotope's tabulated quadrupole moment Q (Stone, IAEA, INDC(NDS)-0833, 2021).", "Spin–orbit coupling is left out, which can move the gradients at and beside Te. In our tests it moved some heavy elements' by next to nothing, and Bi's in Bi₂Se₃ by over half.", "We haven't compared a gradient at Fr with measurement, so the known error doesn't cover it.", "The remaining notes are on the crystal's structure and ground state.", "Nearly all the compounds of Fr from which the hull is built are copies of like elements' compounds, so a missing competing phase is likelier than usual.", "The gap in r²SCAN+rVV10 is typically 20 to 30% too narrow, by our tests.", "With spin–orbit coupling a gap in r²SCAN+rVV10 is usually too narrow, so it needn't be nearer the real one than the gap without."], "caution": "Some of these results are doubtful; see the notes after them.", "structure": {"cell": {"a": 4.649, "c": 15.787}, "sites": [["Fr", "2a", 0, 0, 0], ["Li", "2c", 0, 0.5, 0.25], ["Cd", "2d", 0, 0.5, 0.75], ["Te", "4e", 0, 0, 0.3551]], "relaxed_in": "r²SCAN+rVV10", "starting_structure": "a guess, made by putting other elements into another crystal's structure, with its cell estimated from like compounds, by learned potentials and a fit to DFT's volumes"}, "values": {"sites": {"Fr": {"Vzz_1e21_V_per_m2": -3.82, "asymmetry": 0.0}, "Li": {"Vzz_1e21_V_per_m2": -0.028, "asymmetry": 0.0, "Vzz_axis": "along c", "isotope": "7Li", "quadrupole_coupling_size_MHz": 0.027, "highest_NQR_line_MHz": 0.014}, "Cd": {"Vzz_1e21_V_per_m2": 1.63, "asymmetry": 0.0}, "Te": {"Vzz_1e21_V_per_m2": -21.3, "asymmetry": 0.85}}}, "ground_state": {"method": "r²SCAN+rVV10", "program": "dft", "energy_above_hull_meV_per_atom": 0, "magnetic_order": "none"}, "notes_on_the_results": {"notes": ["Where the asymmetry is near 1, Vzz's sign and axis say little."]}, "run_times": {"this_property": ["r²SCAN+rVV10 single point with electric field gradients (5 atoms, 243 k-points): 19 s on 4 vCPUs (Intel Xeon)."]}}